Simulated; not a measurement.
{"formula": "CsSbCl6", "space_group": "C2/c", "property": "orbital make-up of the electronic states", "method": {"name": "r²SCAN+rVV10, with Löwdin's projections of the states", "program": "our DFT code", "known_error": "In our tests on 61 crystals, our DFT code and VASP agreed within 0.05 eV on a centre and 1 point on a share nine times in ten, but another choice of orbitals often changes a share by 10 to 60% of itself, and typically moves a centre by 0.1 eV, or by 0.3 for an early metal's d and 0.7 for a metal's p."}, "notes": ["Our DFT code projects the states on free atoms' orbitals, made orthogonal by Löwdin's method, and our own script averages over energy, so counts and shares are approximate.", "A shell's centre is the mean energy of the middle 80% of its filled states, over all its element's atoms, and its marks are the means around their 10% and 90% points. Its count includes its share of the bonds, so a formally empty shell has one too.", "Energies are from the valence-band top, and states are counted down to −17 eV. A shell may have gaps between its marks, so its centre is a mean and needn't be a level. Weight in a distant band can pull a mark far out, and the centre too.", "The shares of the highest filled and the lowest empty state are means over any states that are degenerate with them. Those within 0.3 eV can differ, since a flatter band nearby can outweigh that state.", "The rest of the states lies in shells that aren't named, such as most elements' outer s, or in no orbital, as between the atoms. Most metals' empty p shells aren't projected on, so their neighbours' counts and shares take in part of that weight.", "The empty d shell of Cs isn't projected on, so the other atoms' shares take in part of that weight.", "These states are calculated without spin–orbit coupling, which would split Cs 5p and Sb 5p.", "The remaining notes are on the crystal's structure and ground state.", "The gap of a halide in r²SCAN+rVV10 is typically 25 to 35% too narrow, by our tests."], "caution": "The crystal's structure or ground state is in some doubt; see the notes after the results.", "values": {"filled_shells": {"Cs 5p": {"electrons_per_atom": 6.0, "centre_eV": -5.65, "lower_mark_eV": -5.7, "upper_mark_eV": -5.2}, "Sb 5s": {"electrons_per_atom": 1.3, "centre_eV": -9.99, "lower_mark_eV": -15.3, "upper_mark_eV": -7.8}, "Sb 5p": {"electrons_per_atom": 2.2, "centre_eV": null, "lower_mark_eV": null, "upper_mark_eV": -3.7}, "Cl 3p": {"electrons_per_atom": 5.4, "centre_eV": -1.33, "lower_mark_eV": -3.8, "upper_mark_eV": -0.2}}, "shares_within_0.3_eV_of_the_valence_band_top_percent": {"Cl 3p": 99, "the rest": 1}, "shares_within_0.3_eV_of_the_conduction_band_bottom_percent": {"Cl 3p": 62, "Sb 5s": 33, "the rest": 5}, "shares_of_the_highest_filled_state_percent": {"Cl 3p": 100}, "shares_of_the_lowest_empty_state_percent": {"Cl 3p": 58, "Sb 5s": 32, "the rest": 11}}, "structure": {"cell": {"a": 12.176, "b": 6.334, "c": 12.263, "beta": 101.98}, "sites": [["Cs", "4e", 0, 0.1126, 0.25], ["Sb", "4c", 0.25, 0.25, 0], ["Cl", "8f", 0.0767, 0.3857, 0.8935], ["Cl", "8f", 0.1528, 0.058, 0.5402], ["Cl", "8f", 0.2142, 0.4186, 0.1638]], "relaxed_in": "r²SCAN+rVV10", "starting_structure": "a calculated one from the Materials Project"}, "ground_state": {"method": "r²SCAN+rVV10", "program": "our DFT code", "energy_above_hull_meV_per_atom": 0, "magnetic_order": "none"}, "notes_on_the_results": {"notes": ["Part of Sb 5p lies far down, among the s bands, which pull its lower mark down to −14.1 eV, and can pull its centre too, which comes out at −6.92 eV, so neither is given as a value.", "The highest energy at which Cs 5p holds most of the states is −5.52 eV, and the next band begins 1.40 eV above that.", "The remaining notes are on the crystal's structure and ground state.", "Learned potentials relaxed some other structures of this formula and put them higher, and DFT didn't calculate them, so one may still be lower."]}, "run_times": {"this_property": ["Our DFT code, r²SCAN+rVV10 single point with density of states (16 atoms, 75 k-points, 500-point k-mesh for the density of states): 62 s on 16 vCPUs (Intel Xeon)."]}}